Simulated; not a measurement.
{"formula": "FeOCl", "space_group": "Pmmn", "property": "how the gap and the moments change with volume and pressure", "method": {"name": "a calculation under pressure, starting from the crystal as relaxed in revPBE", "program": "our DFT code", "run_in": "revPBE", "as_run": ["Our DFT code calculated the response to pressure, in revPBE."], "in_general": "The crystal is held at 2% less and more volume, or 1% if its gap is narrow, with its shape and atoms relaxed, in the ground state's own method and magnetic order. The gap is that method's own, and not a hybrid's. No slope counts where the two sides differ widely, as when another band edge or spin state takes over. Our DFT code or VASP gives each cell's forces, stress, moments and levels. Our DFT code relaxes the atoms, and our own scripts do so for VASP, whose stress they correct for its cutoff. They also choose the cells and take differences."}, "notes": ["These calculations were built for searches that have targets. A number that is said to meet or count for no target, or not to be judged, is one that we don't rely on."], "caution": "Some of these results are doubtful; see the notes after them.", "values": {"gap's_slope_with_the_logarithm_of_the_volume_in_eV": null, "gap's_slope_with_pressure_in_meV_per_GPa": null, "least_direct_gap's_slope_with_the_logarithm_of_the_volume_in_eV": null, "growth_of_the_moments_for_1%_more_volume_in_%": null, "bulk_modulus_under_hydrostatic_pressure_in_GPa": null}, "structure": {"origin_choice": 2, "cell": {"a": 3.404, "b": 3.739, "c": 10.289}, "sites": [["Fe", "2a", 0.25, 0.25, 0.0921], ["O", "2b", 0.25, 0.75, 0.0388], ["Cl", "2b", 0.25, 0.75, 0.7443]], "relaxed_in": "revPBE", "starting_structure": "a measured one from the Crystallography Open Database"}, "notes_on_the_results": {"notes": ["Our DFT code calculated the response to pressure, in revPBE.", "Under pressure: the stress doesn't follow the strain smoothly, as happens near a transition, so the numbers that follow may be far off, and don't count as results. With 2% less and more volume (steps of 0.02 in ln V), and the shape and atoms relaxed, in the same magnetic order, the pressure changes by +0.02 and 0.00 GPa, which is a bulk modulus of 0.3 GPa. Each 1% of volume changes a by 0.00%, b by 0.00% and c by 1.00%. Since layers, chains and molecules are too easily squeezed without dispersion forces, that modulus can't be trusted, and nor can a slope per GPa, so neither counts for a target. The revPBE gap changes by 0 meV when squeezed and by 0 meV when stretched, so dE/d ln V is 0.01 eV and dE/dP is −28.1 meV per GPa. The least direct gap changes by 0 meV when squeezed and by 0 meV when stretched, so its dE/d ln V is 0.01 eV and its dE/dP is −18.7 meV per GPa. The integral of the spin density's size, which is 1.34 μB per atom, changes by 0.00% when squeezed and by 0.00% when stretched, so d ln m/d ln V is 0.00."], "on_the_method": {"caveats": ["Its layers, chains or molecules are all but unbound in this functional, so its volume probably depends on where the relaxation stopped."]}}, "run_times": {"this_calculation": ["Our DFT code, revPBE relaxation in a fixed cell, 7 runs (12 atoms, 144 k-points, spin-polarised): from 9 s (1 step) to 52 s (6 steps) on 16 vCPUs, summing to 3.5 min.", "Our DFT code, revPBE single point with band energies, 3 runs (12 atoms, 144 k-points, bands at 49 k-points, spin-polarised): 16 to 18 s each on 16 vCPUs (AMD EPYC), summing to 51 s.", "Together these used 70 vCPU-minutes."]}}